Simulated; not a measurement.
{"formula": "Li3PtIn3O8", "space_group": "R-3m", "property": "band gap", "method": {"name": "HSE06, without phonons or spin–orbit coupling, but for the values that name the coupling", "program": "dft", "known_error": "We have no test on such crystals, and in our tests on nine compounds of Pd, Pt or Ir without moments, none an oxide, fluoride or chloride, HSE06 missed the measured gap by 0.3 eV on average, either way."}, "notes": ["If this gap lies between the filled and the empty d levels of Pt, excitations within that shell can absorb light far below it.", "The change that spin–orbit coupling makes to the gap is from HSE06 made self-consistent with it."], "values": {"band_gap_eV": 3.73, "gap_type": "direct", "valence_top_at": "Γ", "conduction_bottom_at": "Γ", "least_direct_gap_eV": 3.73, "band_gap_with_spin_orbit_eV": 3.52, "least_direct_gap_with_spin_orbit_eV": 3.52}, "structure": {"cell": {"a": 6.354, "c": 14.679}, "sites": [["Li", "9d", 0.5, 0, 0.5], ["Pt", "3a", 0, 0, 0], ["In", "9e", 0.5, 0, 0], ["O", "6c", 0, 0, 0.2539], ["O", "18h", 0.1545, 0.8455, 0.0754]], "relaxed_in": "r²SCAN", "starting_structure": "a calculated one from the Alexandria database"}, "ground_state": {"method": "r²SCAN", "program": "dft", "energy_above_hull_meV_per_atom": 35, "band_gap_eV": 2.69, "band_gap_with_spin_orbit_eV": 2.48, "magnetic_order": "none"}, "run_times": {"this_property": ["HSE06 single point, 2 runs (15 atoms): 13 s (3×3×3 k-mesh) and 17 s (4×4×4 k-mesh) on 16 vCPUs (Intel Xeon).", "HSE06+SOC single point (15 atoms, 3×3×3 k-mesh): 65 s on 16 vCPUs (Intel Xeon).", "Together these used 25 vCPU-minutes."]}}